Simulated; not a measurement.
{"property": "XPS core-level shifts at a defect", "host": "α-quartz SiO₂", "formula": "SiO2", "space_group": "P3_221", "defect": "Mg on a site of Si next to S on a site of O", "symbol": "Mg_Si–S_O(0)", "charge": 0, "series": ["Core-level shifts of S in α-quartz SiO₂", "Core-level shifts of Mg in α-quartz SiO₂", "Core-level shifts of the host's atoms around a guest on a site of Si next to S on a site of O in α-quartz SiO₂"], "method": "Every value is calculated by DFT, and not measured, in the plane-wave PAW program VASP 6.6.1. The cell has 144 sites, on a lattice from r²SCAN in our DFT code, with one mean-value k-point, a cutoff of 410 eV and the PAW files Mg_GW, O, S_GW and Si_GW. The start is the lowest state of this charge in an earlier search of many sites, shapes and spins, in r²SCAN and HSE06. Its relaxation is in the meta-GGA r²SCAN, as a closed shell. That state's bonds, charges and core levels are used to choose at most three atoms, within 5.5 Å of the defect. On that structure, r²SCAN, the screened hybrid HSE06 and the GGA PBEsol give each one's binding energy as the difference of two total energies (ΔSCF), without and with a whole core hole. Its electron leaves the cell, the valence electrons relax, and the atoms and the other core electrons are held. The hole has no spin, and there is no spin–orbit coupling. Such an energy holds a constant of the PAW file, so only its shift is given, from a reference in the same supercell. Our own code aligns each cell with the perfect one by its far atoms' core levels, and takes out the potential of a charged defect's images, as Kumagai and Oba's point charges (Phys. Rev. B 89, 195205) in the crystal's calculated static permittivity. Bader charges are from critic2, with the smooth valence density summed in the whole density's basins, so they can differ from all-electron ones. The warm-ups start from neutral atoms' density, which in a charged cell draws a harmless warning from VASP's mixer (BRMIX).", "definitions": "A positive shift is to a higher binding energy. It's that between two peaks of one sample, with one Fermi level, in the limit of few defects. A defect that moves the Fermi level also moves all the peaks together, which isn't counted. A charged defect's own potential is counted, with no screening by free carriers or by a nearby defect of the other sign. The initial-state part is from the Kohn–Sham core level in the ground state, and the screening part is the rest, which is negative where the electrons screen the hole better than at the reference. The final state is the one that an SCF with a closed shell reached, and there are no satellites, widths or intensities. Few atoms lie beside a dilute defect, so a shift doesn't show that its peak could be seen. A small v is a vacancy.", "lab_check": "This method missed its lab check, whose mark was a mean miss of 25%. On 36 shifts of a host's atom with one or two known bonds changed, r²SCAN's mean miss was 0.63 eV, or 56% of the measured shifts' mean size (59% in HSE06 and 52% in PBEsol). Of the 34 that were measured at 0.3 eV or more, it gave 33 the right sign and 1 almost no shift, but it gave the smaller shift of Si–H in silicon the wrong sign. All are lines of O, C, Si, Ge or As, so no metal's line was checked, and none was measured at a lone defect in a bulk crystal. They are of the same bond at a surface, at an interface or in a film, where its strain, screening and charge differ. Our shift was too large in 13 of the 14 where our defect was charged (mostly O–H), and too small in 15 of the 22 where it was neutral. On 6 shifts between two forms of a guest, mostly in heavily doped or implanted samples, r²SCAN's mean miss was 2.55 eV (89%), with every sign right. Most of that miss is from two shifts in SiO₂ between forms of opposite charge, which it made about 2.5 times too large.", "known_error": "In our tests in r²SCAN, a cell about twice as large moved 35 shifts at 16 charged defects by a mean 0.02 eV (1.5% of their mean size) and at most 0.08, and 12 shifts at 6 neutral ones by a mean 0.04 eV (6%) and at most 0.15, at a deep defect in silicon. A cutoff of 600 eV with harder PAW files for the light elements moved 20 shifts by a mean 0.01 eV (0.7%). Like atoms' core levels in the perfect cells differ by up to 0.04 eV, and mostly by under 0.01, so a shift of under 0.1 eV means little. Searching 61 defects again, with three times the random moves, found a lower state at 7 of their 183 stable charges (4%).", "notes": ["In our tests on a few gas molecules, the frozen core of this PAW file for S made S 2p shifts about 6% larger than all-electron ΔSCF's in PySCF.", "In our test on one pair of gas molecules, the frozen core of this PAW file for Mg made the Mg 2p shift 13% larger than all-electron ΔSCF's in PySCF."], "lines": [{"line": "S 2p", "atom": "S1", "which": "the defect's own S", "neighbours_in_r²SCAN": "1 O at 1.74 Å and 1 Si at 2.16 Å", "Bader_charge_in_r²SCAN_e": -0.13, "against": "the line of S_O(0) in the same crystal", "shift_eV": {"r²SCAN": 1.65, "HSE06": 1.79, "PBEsol": 1.55}, "agreement_between_methods": "The three methods agree on the sign. They span 0.24 eV, or 14% of their mean size.", "parts_in_r²SCAN_eV": {"initial_state": 1.67, "screening": -0.02}, "alignment_and_images_included_in_r²SCAN_eV": -0.04, "reference_sites_in_r²SCAN": [{"neighbours": "2 Si at 2.07 to 2.08 Å", "Bader_charge_e": -1.39}]}, {"line": "Mg 2p", "atom": "Mg2", "which": "the defect's own Mg", "neighbours_in_r²SCAN": "4 O at 1.85 to 2.20 Å", "Bader_charge_in_r²SCAN_e": 1.69, "against": "the line of Mg_Si(-2) in the same crystal", "shift_eV": {"r²SCAN": 4.03, "HSE06": 4.08, "PBEsol": 3.88}, "agreement_between_methods": "The three methods agree on the sign. They span 0.20 eV, or 5% of their mean size.", "parts_in_r²SCAN_eV": {"initial_state": 4.02, "screening": 0.01}, "alignment_and_images_included_in_r²SCAN_eV": 1.53, "reference_sites_in_r²SCAN": [{"neighbours": "4 O at 1.89 to 1.90 Å", "Bader_charge_e": 1.66}]}, {"line": "O 1s", "atom": "O3", "which": "the O whose bonds the defect changes most, or one of several such, which is on or near a site of its own, 1.3 Å from the nearest part of the defect", "neighbours_in_r²SCAN": "1 Si at 1.68 Å, 1 S at 1.74 Å and 1 Mg at 2.06 Å", "Bader_charge_in_r²SCAN_e": -1.36, "against": "the line of O in the perfect crystal", "shift_eV": {"r²SCAN": 0.73, "HSE06": 0.77, "PBEsol": 0.7}, "agreement_between_methods": "The three methods agree on the sign. They span 0.07 eV, or 10% of their mean size.", "parts_in_r²SCAN_eV": {"initial_state": 1.52, "screening": -0.79}, "alignment_and_images_included_in_r²SCAN_eV": 0.03, "reference_sites_in_r²SCAN": [{"neighbours": "2 Si at 1.61 to 1.62 Å", "Bader_charge_e": -1.62}]}], "structure_in_r²SCAN": {"shape": "One S lies 0.75 Å from a 2-fold site of O, with 1 O at 1.74 Å and 1 Si at 2.16 Å. One Mg lies between the sites, with 4 O at 1.85 to 2.20 Å. A 4-fold site of Si is empty, 1.66 Å from the S and 1.42 Å from the Mg. Those two atoms are 3.03 Å apart.", "largest_force_eV_per_Å": 0.02, "triplet_above_the_closed_shell_at_this_structure_and_k_point_eV": 2.45, "nearest_and_most_shifted_atoms": {"columns": "atom, x, y and z (Å from the defect's middle), Bader charge (e), and initial-state shift (eV; Mg 2p, O 1s, S 2p and Si 2p) from its own site in the perfect crystal, or for one of the defect's own atoms from its reference", "rows": ["S1 -0.505 -1.014 -1.070 -0.13 +1.67", "Mg2 0.339 1.049 0.983 +1.69 +4.02", "O3 -0.169 0.687 -0.986 -1.36 +1.52", "O4 2.026 0.345 0.713 -1.58 -2.20", "O5 -0.795 -0.217 1.736 -1.57 -2.21", "Si6 1.163 -2.233 -1.696 +3.09 +0.23", "O7 -0.503 2.522 2.382 -1.64 +0.99", "O8 1.430 3.498 1.099 -1.63 +0.68", "O9 0.280 -3.465 -2.277 -1.61 +0.18", "Si10 -1.185 1.735 -1.818 +3.22 +0.52", "Si11 2.806 -0.324 1.901 +3.21 -1.11", "O12 -2.329 0.860 -2.514 -1.61 +0.25", "O13 -2.837 -2.927 -0.630 -1.62 -0.01", "Si14 0.089 3.978 1.883 +3.22 +0.51", "Si15 -2.329 -0.220 2.033 +3.21 -1.04", "O16 -2.960 -1.682 -2.968 -1.62 +0.04", "O17 -1.784 2.745 -0.721 -1.62 +0.58"]}, "references": {"Mg_Si(-2)": "One Mg lies on a 4-fold site of Si, with 4 O at 1.89 to 1.90 Å.", "S_O(0)": "One S lies 0.62 Å from a 2-fold site of O, with 2 Si at 2.07 to 2.08 Å."}, "primitive_cell_Å": ["4.9192 0.0000 0.0000", "-2.4596 4.2602 0.0000", "0.0000 0.0000 5.4160"], "supercell_matrix": [[-2, 1, 0], [-2, -3, 0], [2, 1, 2]], "nearest_image_Å": 13}, "run_times": ["r²SCAN relaxation in VASP, with core levels and a triplet's single point, 3 runs (144 atoms): 1,152 to 1,384 s each on 16 vCPUs (AMD EPYC).", "r²SCAN relaxation of the perfect cell in VASP, with core levels and Bader charges (144 atoms): 271 s on 16 vCPUs (Intel Xeon).", "r²SCAN single point in VASP, and its Bader charges in critic2, 4 runs (144 atoms): 145 to 191 s each on 16 vCPUs (AMD EPYC, Intel Xeon).", "r²SCAN single points without a core hole and with each, in VASP, from a semilocal warm-up, 4 runs (144 atoms): 248 to 602 s each on 16 vCPUs (AMD EPYC).", "HSE06 single point without a core hole, in VASP, from a semilocal warm-up, 4 runs (144 atoms): 608 to 944 s each on 16 vCPUs (AMD EPYC).", "HSE06 single point with a core hole, in VASP, from a semilocal warm-up, 6 runs (144 atoms): 463 to 1,044 s each on 16 vCPUs (AMD EPYC, Intel Xeon).", "PBEsol single points without a core hole and with each, in VASP, from a semilocal warm-up, 4 runs (144 atoms): 157 to 288 s each on 16 vCPUs (AMD EPYC, Intel Xeon).", "PBEsol single point without a core hole, in VASP, from a semilocal warm-up (144 atoms): 74 s on 16 vCPUs (Intel Xeon)."]}